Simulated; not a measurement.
{"formula": "SrRhIr2Ga4", "space_group": "R-3m", "property": "plasma frequency and Fermi velocity", "method": {"name": "r²SCAN", "program": "The DFT code and BoltzTraP2 26.3.1", "known_error": "In our tests on 28 metals, its plasma frequencies missed the measured ones by 13% in the median and were mostly too high, most of all in the magnets Fe and FeSn, at 1.7 and 2.6 times the measured."}, "notes": ["BoltzTraP2 interpolated the bands from 438 irreducible k-points. The sums over the Fermi surface are at 300 K, without spin–orbit coupling. The plasma frequency is Drude's, unscreened. All electrons are taken to have one mean free path λ, which isn't calculated. Correlations that make electrons heavier are left out."], "values": {"plasma_frequency_eV": 3.56, "rms_fermi_velocity_1e5_m_per_s": 4.36, "resistivity_times_mean_free_path_1e-16_ohm_m2": 20.5, "lowest_plasma_frequency_eV": 1.91, "highest_plasma_frequency_eV": 4.15, "resistivity_times_mean_free_path_along_best_axis_1e-16_ohm_m2": 16.4, "resistivity_times_mean_free_path_along_worst_axis_1e-16_ohm_m2": 41.7}, "structure": {"cell": {"a": 4.225, "c": 27.51}, "sites": [["Sr", "3a", 0, 0, 0], ["Rh", "3b", 0, 0, 0.5], ["Ir", "6c", 0, 0, 0.2313], ["Ga", "6c", 0, 0, 0.1334], ["Ga", "6c", 0, 0, 0.4081]], "relaxed_in": "r²SCAN", "starting_structure": "a calculated one from the Alexandria database"}, "ground_state": {"method": "r²SCAN", "program": "dft", "energy_above_hull_meV_per_atom": 62, "magnetic_order": "none"}, "notes_on_the_results": {"notes": ["The plasma frequency is 4.15 eV in the ab plane and 1.91 along c, with a root mean square of 3.56. On their own k-mesh, these sums have 0.45 states per eV and atom at the Fermi level.", "The resistivity times λ is 16.4 × 10⁻¹⁶ Ω m² in the ab plane and 41.7 along c, with a harmonic mean of 20.5."]}, "run_times": {"this_property": ["r²SCAN single point with band energies (8 atoms, 392 k-points, bands at 66 k-points): 15 s on 4 vCPUs (AMD EPYC).", "r²SCAN single point with band energies, 4 runs (8 atoms, 392 k-points): from 10 s (bands at 169 k-points) to 17 s (bands at 320 k-points) on 16 vCPUs (AMD EPYC), summing to 55 s.", "BoltzTraP2, band interpolation and Boltzmann transport, 3 runs (8 atoms): from 5 s (4 bands, 66 irreducible k-points) to 11 s (5 bands, 438 irreducible k-points) on 4 vCPUs, summing to 21 s.", "Together these used 17 vCPU-minutes."]}}